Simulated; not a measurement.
{"formula": "Tm2CdS4", "space_group": "Fd-3m", "property": "the gap in a hybrid that is tuned to an exact condition in this crystal", "method": {"name": "an optimally tuned hybrid, starting from the crystal as relaxed in r²SCAN", "program": "Our DFT code; Quantum ESPRESSO 7.5 and the patched development version 8.0dev_s227 for the tuning; Wannier90 4.0.3", "run_in": "an optimally tuned hybrid", "in_general": "It is a PBE-based variant of Wing et al.'s hybrid (arXiv:2012.03278). Exact exchange has a share 1/ε∞ at long range. At short range it is tuned until removing an electron from a valence Wannier function costs its level's depth. Elements beyond Ni bring spin–orbit coupling. On 16 simple solids' measured cells, ours missed measured gaps by 0.13 eV on average, 0.4 at worst, allowing for omitted zero-point motion. Quantum ESPRESSO gives the energies, Wannier90 the function, pydefect the images' term and our DFT code the bands. Our own scripts find the share and the function's level and spread, and take spin–orbit coupling and off-mesh edges from a simpler hybrid.", "caveats": ["With r²SCAN's permittivity in place of a hybrid's, this version's gaps lay 0.1 eV under the published method's on average in 16 solids, and 0.3 eV under at most.", "Our PAW files hold the 4f electrons of Tm in the core, as those of a trivalent ion, so its 4f moments and levels are left out unless a method treats that shell by name."]}, "notes": ["The crystal as relaxed in r²SCAN was calculated, with no atom moved, in a hybrid based on PBE whose share of exact exchange changes smoothly with the distance between electrons, from one value to another, and is half-way at 1.3 Å. That distance, set by a range parameter of 0.2 per bohr, is held fixed. Quantum ESPRESSO and Wannier90 tuned the share, and our DFT code gave the bands.", "The share at short range was tuned on a Wannier function of the topmost isolated valence bands (12 per formula unit), the one whose mean level was highest in a first trial. Its centre is at S, and its spread is 2.22 Å².", "The 4f electrons of Tm are held in the core, so this is the gap between the other bands, and any 4f level inside it is missed. The hybrid's stated error wasn't measured on such crystals.", "Our DFT code can't include spin–orbit coupling with that core."], "structure": {"origin_choice": 2, "cell": {"a": 11.113}, "sites": [["Tm", "16c", 0, 0, 0], ["Cd", "8b", 0.375, 0.375, 0.375], ["S", "32e", 0.2422, 0.2422, 0.2422]], "relaxed_in": "r²SCAN", "starting_structure": "a calculated one from the Materials Project"}, "values": {"band_gap_by_the_optimally_tuned_hybrid_in_eV": 2.79, "excess_of_the_least_direct_gap_over_the_band_gap_by_the_optimally_tuned_hybrid_in_eV": 0, "tuned_share_of_exact_exchange_at_short_range_in_%": 33.8, "spread_of_the_Wannier_function_that_it's_tuned_on_in_Å²": 2.22}, "notes_on_the_results": {"notes": ["At long range the share is 18.1%, the inverse of the electronic permittivity, which by perturbation theory in r²SCAN is 5.54.", "In exact theory, taking an electron out of the highest filled level costs just that level's depth. A solid's bands are too spread out to show whether a hybrid obeys this, so it is asked of the function. In a cell of 56 atoms, with 0.34 eV added for the hole's periodic images, taking the electron out cost 0.14 eV more than the depth at a share of 27%, and 0.02 eV more than the depth at a share of 33%. A straight line through those gives the tuned share, 33.8%. An error of a tenth in the images' term would move that by 1.7 points.", "Band gap in the tuned hybrid, without spin–orbit coupling: 2.79 eV, direct, at Γ."]}, "run_times": {"this_calculation": ["Our DFT code, r²SCAN DFPT permittivity and Born charges with their ground state (14 atoms, 4×4×4 k-mesh, 6×6×6 k-mesh for the field's response in a reduced basis): 3.0 min on 16 vCPUs (AMD EPYC).", "pydefect, image-charge correction: 2 s on 4 vCPUs (AMD EPYC).", "Our DFT code, PBE-based global hybrid single point with band energies (14 atoms, 3×3×3 k-mesh, bands at 1 k-point): 59 s on 16 vCPUs (AMD EPYC).", "Our DFT code, range-separated hybrid single point (14 atoms, 3×3×3 k-mesh): 35 s on 16 vCPUs (AMD EPYC)."]}}